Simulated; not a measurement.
{"property": "XPS core-level shifts at a defect", "host": "α-Al₂O₃", "formula": "Al2O3", "space_group": "R-3c", "defect": "C on a site of Al next to an interstitial O", "symbol": "C_Al–O_i(-3)", "charge": -3, "series": ["Core-level shifts of C in α-Al₂O₃", "Core-level shifts of the host's atoms around a guest on a site of Al next to an interstitial O in α-Al₂O₃"], "method": "Every value is calculated by DFT, and not measured, in the plane-wave PAW program VASP 6.6.1. The cell has 190 sites, on a lattice from r²SCAN in our DFT code, with one mean-value k-point, a cutoff of 410 eV and the PAW files Al_GW, C and O. The start is the lowest state of this charge in an earlier search of many sites, shapes and spins, in r²SCAN and HSE06. Its relaxation is in the meta-GGA r²SCAN, as a closed shell. That state's bonds, charges and core levels are used to choose at most three atoms, within 5.5 Å of the defect. On that structure, r²SCAN, the screened hybrid HSE06 and the GGA PBEsol give each one's binding energy as the difference of two total energies (ΔSCF), without and with a whole core hole. Its electron leaves the cell, the valence electrons relax, and the atoms and the other core electrons are held. The hole has no spin, and there is no spin–orbit coupling. Such an energy holds a constant of the PAW file, so only its shift is given, from a reference in the same supercell. Our own code aligns each cell with the perfect one by its far atoms' core levels, and takes out the potential of a charged defect's images, as Kumagai and Oba's point charges (Phys. Rev. B 89, 195205) in the crystal's calculated static permittivity. Bader charges are from critic2, with the smooth valence density summed in the whole density's basins, so they can differ from all-electron ones. The warm-ups start from neutral atoms' density, which in a charged cell draws a harmless warning from VASP's mixer (BRMIX).", "definitions": "A positive shift is to a higher binding energy. It's that between two peaks of one sample, with one Fermi level, in the limit of few defects. A defect that moves the Fermi level also moves all the peaks together, which isn't counted. A charged defect's own potential is counted, with no screening by free carriers or by a nearby defect of the other sign. The initial-state part is from the Kohn–Sham core level in the ground state, and the screening part is the rest, which is negative where the electrons screen the hole better than at the reference. The final state is the one that an SCF with a closed shell reached, and there are no satellites, widths or intensities. Few atoms lie beside a dilute defect, so a shift doesn't show that its peak could be seen. A small v is a vacancy.", "lab_check": "This method missed its lab check, whose mark was a mean miss of 25%. On 36 shifts of a host's atom with one or two known bonds changed, r²SCAN's mean miss was 0.63 eV, or 56% of the measured shifts' mean size (59% in HSE06 and 52% in PBEsol). Of the 34 that were measured at 0.3 eV or more, it gave 33 the right sign and 1 almost no shift, but it gave the smaller shift of Si–H in silicon the wrong sign. All are lines of O, C, Si, Ge or As, so no metal's line was checked, and none was measured at a lone defect in a bulk crystal. They are of the same bond at a surface, at an interface or in a film, where its strain, screening and charge differ. Our shift was too large in 13 of the 14 where our defect was charged (mostly O–H), and too small in 15 of the 22 where it was neutral. On 6 shifts between two forms of a guest, mostly in heavily doped or implanted samples, r²SCAN's mean miss was 2.55 eV (89%), with every sign right. Most of that miss is from two shifts in SiO₂ between forms of opposite charge, which it made about 2.5 times too large.", "known_error": "In our tests in r²SCAN, a cell about twice as large moved 35 shifts at 16 charged defects by a mean 0.02 eV (1.5% of their mean size) and at most 0.08, and 12 shifts at 6 neutral ones by a mean 0.04 eV (6%) and at most 0.15, at a deep defect in silicon. A cutoff of 600 eV with harder PAW files for the light elements moved 20 shifts by a mean 0.01 eV (0.7%). Like atoms' core levels in the perfect cells differ by up to 0.04 eV, and mostly by under 0.01, so a shift of under 0.1 eV means little. Searching 61 defects again, with three times the random moves, found a lower state at 7 of their 183 stable charges (4%).", "notes": ["In our tests on a few gas molecules, the frozen core of this PAW file for Al put two Al 2p shifts a mean 0.15 eV (12%) off all-electron ΔSCF's in PySCF."], "lines": [{"line": "C 1s", "atom": "C2", "which": "the defect's own C", "neighbours_in_r²SCAN": "2 O at 1.25 to 1.28 Å and 1 Al at 1.86 Å", "Bader_charge_in_r²SCAN_e": 1.07, "against": "the line of C_Al(+1) in the same crystal", "note": "With the hole in the reference the lowest empty level lies only 0.16 eV in r²SCAN and 0.14 eV in PBEsol above the highest filled one, at this k-point. So some charge may have fallen towards that hole, or another final state may lie close by, and this shift is less sure.", "shift_eV": {"r²SCAN": -6.2, "HSE06": -6.24, "PBEsol": -5.86}, "agreement_between_methods": "The three methods agree on the sign. They span 0.38 eV, or 6% of their mean size.", "parts_in_r²SCAN_eV": {"initial_state": -6.42, "screening": 0.22}, "alignment_and_images_included_in_r²SCAN_eV": -1.27, "reference_sites_in_r²SCAN": [{"neighbours": "3 O at 1.30 Å", "Bader_charge_e": 2.31}]}, {"line": "O 1s", "atom": "O1", "which": "part of the defect itself, on no site of O's own or sharing one", "neighbours_in_r²SCAN": "1 C at 1.25 Å and 2 Al at 1.93 to 2.02 Å", "Bader_charge_in_r²SCAN_e": -1.38, "against": "the line of O in the perfect crystal", "shift_eV": {"r²SCAN": -0.62, "HSE06": -0.55, "PBEsol": -0.57}, "agreement_between_methods": "The three methods agree on the sign. They span 0.07 eV, or 12% of their mean size.", "parts_in_r²SCAN_eV": {"initial_state": -0.71, "screening": 0.09}, "alignment_and_images_included_in_r²SCAN_eV": -0.97, "reference_sites_in_r²SCAN": [{"neighbours": "4 Al at 1.86 to 1.97 Å", "Bader_charge_e": -1.67}]}, {"line": "Al 2p", "atom": "Al4", "which": "the Al whose bonds the defect changes most, or one of several such, which is on or near a site of its own, 1.9 Å from the nearest part of the defect", "neighbours_in_r²SCAN": "5 O at 1.76 to 2.27 Å and 1 C at 1.86 Å", "Bader_charge_in_r²SCAN_e": 2.47, "against": "the line of Al in the perfect crystal", "shift_eV": {"r²SCAN": -2.0, "HSE06": -1.96, "PBEsol": -1.95}, "agreement_between_methods": "The three methods agree on the sign. They span 0.05 eV, or 3% of their mean size.", "parts_in_r²SCAN_eV": {"initial_state": -1.92, "screening": -0.08}, "alignment_and_images_included_in_r²SCAN_eV": -0.95, "reference_sites_in_r²SCAN": [{"neighbours": "6 O at 1.86 to 1.97 Å", "Bader_charge_e": 2.51}]}], "structure_in_r²SCAN": {"shape": "One O lies between the sites, with 1 C at 1.25 Å, 2 Al at 1.93 to 2.02 Å and 6 O at 2.07 to 2.45 Å. One C lies 0.60 Å from a 4-fold site of O, with 2 O at 1.25 to 1.28 Å and 1 Al at 1.86 Å. A 6-fold site of Al is empty, 2.32 Å from the O and 1.72 Å from the C. Those two atoms are 1.25 Å apart. Of the host's other atoms, these have drawn apart: Al–O from 1.97 to 2.80 Å.", "largest_force_eV_per_Å": 0.02, "triplet_above_the_closed_shell_at_this_structure_and_k_point_eV": 3.61, "nearest_and_most_shifted_atoms": {"columns": "atom, x, y and z (Å from the defect's middle), Bader charge (e), and initial-state shift (eV; Al 2p, C 1s and O 1s) from its own site in the perfect crystal, or for one of the defect's own atoms from its reference", "rows": ["O1 -0.255 1.063 0.141 -1.38 -0.71", "C2 0.576 0.194 -0.191 +1.07 -6.42", "O3 0.450 -0.071 -1.439 -1.43 -0.32", "Al4 2.131 -0.055 0.797 +2.47 -1.92", "Al5 -0.506 1.578 -1.703 +2.51 -0.65", "O6 0.473 -2.873 -0.835 -1.64 -2.48", "Al7 -0.317 1.437 2.120 +2.52 -0.93", "O8 -2.123 -1.054 -0.837 -1.64 -2.38", "O9 -1.093 -2.615 1.544 -1.64 -2.31", "O10 -1.311 -0.026 1.760 -1.63 -2.76", "O11 1.253 -1.319 1.647 -1.63 -2.28", "O12 -2.196 1.491 -0.960 -1.67 -1.60", "O13 1.493 1.623 1.532 -1.67 -1.38", "O14 0.428 3.056 -0.855 -1.67 -1.01", "O15 -1.263 2.903 1.398 -1.67 -0.96", "Al16 2.101 0.125 -2.197 +2.50 -0.86", "Al17 -0.336 -1.308 2.599 +2.51 -1.84"]}, "references": {"C_Al(+1)": "One C lies 0.86 Å from a 6-fold site of Al, with 3 O at 1.30 Å."}, "primitive_cell_Å": ["-4.7596 0.0000 0.0000", "2.3798 -4.1219 0.0000", "-2.3798 1.3740 4.3321"], "supercell_matrix": [[-2, -3, -1], [0, 2, -1], [3, 0, -1]], "nearest_image_Å": 12.7}, "run_times": ["r²SCAN relaxation in VASP, with core levels and a triplet's single point, 2 runs (190 to 191 atoms): 694 to 845 s each on 16 vCPUs (AMD EPYC).", "r²SCAN relaxation of the perfect cell in VASP, with core levels and Bader charges (190 atoms): 284 s on 16 vCPUs (AMD EPYC).", "r²SCAN single point in VASP, and its Bader charges in critic2, 3 runs (190 to 191 atoms): 168 to 226 s each on 16 vCPUs (AMD EPYC).", "r²SCAN single points without a core hole and with each, in VASP, from a semilocal warm-up, 4 runs (190 to 191 atoms): 305 to 558 s each on 16 vCPUs (AMD EPYC).", "HSE06 single point without a core hole, in VASP, from a semilocal warm-up, 3 runs (190 to 191 atoms): 979 to 1,161 s each on 16 vCPUs (AMD EPYC).", "HSE06 single point with a core hole, in VASP, from a semilocal warm-up, 6 runs (190 to 191 atoms): 749 to 1,529 s each on 16 vCPUs (AMD EPYC, Intel Xeon).", "PBEsol single points without a core hole and with each, in VASP, from a semilocal warm-up, 4 runs (190 to 191 atoms): 150 to 490 s each on 16 vCPUs (AMD EPYC).", "PBEsol single point without a core hole, in VASP, from a semilocal warm-up (190 atoms): 63 s on 16 vCPUs (Intel Xeon)."]}